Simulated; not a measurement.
{"formula": "CrF2", "space_group": "P2_1/c", "property": "relaxed structure and ground state", "method": {"name": "rev-vdW-DF2", "program": "VASP 6.6.1", "in_general": "The crystal is relaxed with density functional theory in VASP, a plane-wave PAW code, using rev-vdW-DF2, a nonlocal van der Waals functional, with spin. DFT starts from a learned potential's guess (PET-MAD or PET-OMat) where that lies near the starting structure, and from the starting structure too where the guess goes far. A few collinear magnetic orders are tried wherever a moment survives, and the relaxation keeps the starting symmetry unless such an order lowers it. All this is at 0 K, for perfectly ordered crystals, without zero-point energy, spin–orbit coupling or a Hubbard U. VASP gives the energies, forces and stresses, and our own optimiser moves the atoms and the cell, with the stress corrected for the finite cutoff.", "caveats": ["This functional's exchange is a GGA's, which makes a magnetic insulator's gap far too narrow, or closes it. In our test rev-vdW-DF2 gave NiCl₂ 1.0 eV, where HSE06 gave 4.2."]}, "notes": ["This functional's exchange is a GGA's, which makes a magnetic insulator's gap far too narrow, or closes it. In our test rev-vdW-DF2 gave NiCl₂ 1.0 eV, where HSE06 gave 4.2."], "values": {"volume_Å3_per_atom": 13.25, "density_g_per_cm3": 3.76, "formation_energy_eV_per_atom": -2.285, "band_gap_eV": 1.24, "least_direct_gap_eV": 1.35, "magnetic_order": "antiferromagnetic", "net_spin_moment_μB_per_formula_unit": 0.0, "largest_atomic_spin_moment_μB": 3.0}, "structure": {"cell": {"a": 3.639, "b": 4.642, "c": 5.492, "beta": 121.04}, "sites": [["Cr", "2a", 0, 0, 0], ["F", "4e", 0.2419, 0.1993, 0.7947]], "relaxed_in": "rev-vdW-DF2", "starting_structure": "a measured one from the Crystallography Open Database", "before_relaxation": {"space_group": "P2_1/c", "cell": {"a": 3.505, "b": 4.718, "c": 5.561, "beta": 122.27}, "sites": [["Cr", "2a", 0, 0, 0], ["F", "4e", 0.253, 0.203, 0.797]]}}, "measured": ["Measured at an unlisted temperature: a = 3.505 Å, b = 4.718 Å, c = 5.561 Å and β = 122.27° (Wyckoff, Crystal Structures, volume 1, 1963; COD 9009095). The relaxed volume is 2.2% larger. In the measured cell, the relaxed fractional coordinates put every atom within 0.04 Å of its measured place."], "notes_on_the_results": {"notes": ["Relaxed CrF₂: space group P2_1/c, 6 atoms in the primitive cell, 13.25 Å³ per atom, 3.76 g/cm³", "Neighbours: Cr has 6 F (2 at 1.97, 2 at 1.98 and 2 at 2.56 Å). F has 3 Cr (1 at 1.97, 1 at 1.98 and 1 at 2.56 Å, the nearest two 131° apart). The shortest Cr–Cr distance is 3.60 Å.", "The strongest bonds, judged by their lengths, form layers, but the longer bonds between those, of which the shortest is Cr–F at 2.56 Å, add up to enough for the network to count as three-dimensional. They wouldn't if all were about 0.1 Å longer, so calling it three-dimensional says little about how firmly the layers hold.", "Formation energy: −2.285 eV per atom, from antiferromagnetic bcc Cr (space group Im-3m) and F₂ molecules.", "Magnetism: antiferromagnetic, with no net moment. Spins are opposed in all of the Cr–Cr pairs at 3.60 Å and in none at 3.64 Å. The spins form alternating (001) layers, 2.4 Å apart. The moments within atomic spheres, whose radii are about 0.4 of each atom's shortest bond and so grow with it, are Cr ±3.00 μB.", "This is the lowest state found from 11 collinear starts. On the structure relaxed from parallel spins, rougher runs with fewer k-points give the states these energies in meV per Cr, by the share of Cr–Cr pairs that are opposed: parallel, 0; none at 3.59 Å, half at 3.62 Å and none at 4.68 Å, +0.2; none at 3.59 Å, half at 3.62 Å and all at 4.68 Å, +0.3; this order (none at 3.59 Å, all at 3.62 Å and none at 4.68 Å), +0.8; all at 3.59 Å, all at 3.62 Å and none at 4.68 Å, +5.7. With each relaxed and with the full k-points, this state lies 1.5 meV per Cr below parallel spins. The list leaves out further states, from +2.7 up.", "Band gap (rev-vdW-DF2): 1.24 eV, indirect, from the zone-boundary point k = (0, 0, 0.5) to a point near k = (0.14, 0.41, −0.52). The least direct gap is 1.35 eV, at a point near k = (0.11, 0.37, −0.47). Here k is in the reciprocal axes of the conventional cell."]}, "run_times": {"this_calculation": ["VASP, rev-vdW-DF2 single point, 16 runs (spin-polarised): from 30 s (6 atoms, 112 k-points, light settings) to 92 s (12 atoms, 60 k-points, light settings) on 16 vCPUs, summing to 17 min.", "VASP, rev-vdW-DF2 single point (24 atoms, 32 k-points, spin-polarised, light settings): 2.5 min on 32 vCPUs (AMD EPYC).", "The learned potential PET-OMat, finite-difference Hessian to precondition DFT's relaxation, 4 runs (6 atoms): 8 to 10 s each on 4 vCPUs (AMD EPYC), summing to 35 s.", "VASP, rev-vdW-DF2 relaxation, 4 runs (6 atoms, spin-polarised): from 2.2 min (60 k-points, 4 steps) to 6.0 min (270 k-points, 3 steps) on 16 vCPUs (AMD EPYC), summing to 17 min.", "VASP, rev-vdW-DF2 single point with band energies (6 atoms, 270 k-points, bands at 496 k-points, spin-polarised): 4.9 min on 16 vCPUs (Intel Xeon).", "Together these used 12 vCPU-hours."]}}